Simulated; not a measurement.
{"formula": "NHS2O4F2", "space_group": "P2_1", "property": "band gap under pressure", "method": {"name": "r²SCAN+rVV10, from cells of slightly less and more volume with the shape and atoms relaxed, at 0 K", "program": "dft", "known_error": "In our tests of r²SCAN on nine mostly stiff crystals without moments, the gap's dE/d ln V was on average 1.0 eV from the measured one and its dE/dP 7 meV per GPa, though a soft crystal's error per GPa can be many times that."}, "notes": ["Its molecules, chains or layers are only weakly bound to one another, so the modulus, and any slope per GPa, is rough.", "The remaining notes are on the crystal's structure and ground state.", "In a crystal of molecules, the gap in r²SCAN+rVV10 was typically 35 to 45% narrower than by G₀W₀ in our tests."], "caution": "Some of these results are doubtful; see the notes after them.", "values": {"gap_slope_with_pressure_meV_per_GPa": 55.7, "gap_slope_with_log_volume_eV": -0.78, "least_direct_gap_slope_with_log_volume_eV": -0.74, "hydrostatic_bulk_modulus_GPa": 14.0}, "structure": {"cell": {"a": 5.163, "b": 7.558, "c": 6.626, "beta": 102.97}, "sites": [["N", "2a", 0.1475, 0, 0.2422], ["H", "2a", 0.0483, 0.4629, 0.781], ["S", "2a", 0.2214, 0.1918, 0.3605], ["S", "2a", 0.3252, 0.9075, 0.0977], ["O", "2a", 0.0038, 0.236, 0.4477], ["O", "2a", 0.2156, 0.739, 0.0395], ["O", "2a", 0.3374, 0.3088, 0.2392], ["O", "2a", 0.4033, 0.4353, 0.8067], ["F", "2a", 0.2645, 0.0255, 0.9008], ["F", "2a", 0.4523, 0.1295, 0.5398]], "relaxed_in": "r²SCAN+rVV10", "starting_structure": "a calculated one from the Materials Project"}, "ground_state": {"method": "r²SCAN+rVV10", "program": "dft", "energy_above_hull_meV_per_atom": 75, "band_gap_eV": 6.86, "magnetic_order": "none"}, "notes_on_the_results": {"notes": ["With 2% less and more volume (steps of 0.02 in ln V), and the shape and atoms relaxed, the pressure changes by +0.30 and −0.25 GPa, which is a bulk modulus of 14.0 GPa. Each 1% of volume changes a by 0.09%, b by 0.45% and c by 0.41%, and the angles too.", "The r²SCAN+rVV10 gap changes by +16 meV when squeezed and by −15 meV when stretched, so dE/d ln V is −0.78 eV and dE/dP is 55.7 meV per GPa.", "The least direct gap changes by +16 meV when squeezed and by −14 meV when stretched, so its dE/d ln V is −0.74 eV and its dE/dP is 53.0 meV per GPa.", "A slope of under 1 eV in the volume is within the method's error, so even its sign is unsure."]}, "run_times": {"this_property": ["r²SCAN+rVV10 relaxation in a fixed cell, 7 runs (20 atoms, 160 k-points): from 20 s (1 step) to 99 s (8 steps) on 16 vCPUs (Intel Xeon), summing to 7.0 min.", "r²SCAN+rVV10 single point with band energies, 3 runs (20 atoms, 45 k-points, bands at 51 k-points): 16 to 21 s each on 16 vCPUs (Intel Xeon), summing to 55 s.", "Together these used 2.1 vCPU-hours."]}}